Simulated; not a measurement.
{"formula": "BaAcNpO6", "space_group": "P-31c", "property": "relaxed structure and formation energy", "method": {"name": "r²SCAN", "program": "dft", "known_error": "On compounds of Pa to Cm in our tests, with or without rVV10, it missed over 50 measured formation enthalpies by 0.07 to 0.08 eV per atom and 147 volumes by 2.2% on average."}, "notes": ["A learned potential took the relaxation's first steps, and DFT finished it. No distortion of lower symmetry was looked for, except any that an order of spins or orbitals brings, so the crystal may be unstable against one.", "The values with spin–orbit coupling rest on a further run, with no atom moved. All the others leave it out. With Pa to Cm we haven't tested the coupling's effect on the formation energy against measurement, and it can differ much between functionals and between programs.", "The hull is built from a list of measured and predicted phases of these elements, in the same method. Most of those were relaxed by a learned potential and then loosely by DFT, which in a few left the potential's cell as it was.", "In our tests the cohesive energies of Th to Cm missed by up to 1 eV per atom.", "The formation energy is relative to bcc Ba, fcc Ac, α-Np and O₂ molecules.", "Our list of phases has no other structure of this formula, so none was compared.", "Actinium and neptunium have no stable isotopes, so this crystal is radioactive.", "Where empty 5f levels set the gap, that in r²SCAN can be far narrower than a hybrid functional's, and we haven't tested it against measurement.", "With spin–orbit coupling a gap in r²SCAN is usually too narrow, so it needn't be nearer the real one than the gap without."], "values": {"formation_energy_eV_per_atom": -3.11, "energy_above_hull_meV_per_atom": 109, "cohesive_energy_eV_per_atom": 6.11, "band_gap_eV": 1.41, "gap_is_direct": true, "least_direct_gap_eV": 1.41, "density_g_per_cm3": 6.91, "volume_Å3_per_atom": 18.62, "magnetic_order": "none", "formation_energy_with_spin_orbit_eV_per_atom": -3.154, "band_gap_with_spin_orbit_eV": 1.12, "least_direct_gap_with_spin_orbit_eV": 1.14, "dimensions_of_bonding": 3, "is_polar": false, "nearest_neighbours_Å": {"Np–O": 2.02, "Ac–O": 2.5, "Ba–O": 2.73}, "neighbours": {"Ba": "6 O at 2.73 Å [BaO₆ octahedron, angles 83 to 97°]", "Ac": "6 O at 2.50 Å", "Np": "6 O at 2.02 Å [NpO₆ octahedron, angles 83 to 95°]", "O": "1 Np at 2.02 Å, 1 Ac at 2.50 Å and 1 Ba at 2.73 Å"}, "shortest_distances_of_other_pairs_Å": {"Ac–Np": 3.63}, "lowest_mixture_of_other_formulas": [{"formula": "BaNpO4", "space_group": "Pbcm", "share_of_atoms": 0.667, "formation_energy_eV_per_atom": -3.286, "structure_is_from": "the Materials Project"}, {"formula": "Ac2O2(O2)", "space_group": "C2/m", "share_of_atoms": 0.333, "formation_energy_eV_per_atom": -3.087, "structure_is_by_analogy": true}], "energy_above_that_mixture_meV_per_atom": 109}, "structure": {"cell": {"a": 6.281, "c": 9.809}, "sites": [["Ba", "2b", 0, 0, 0], ["Ac", "2c", "1/3", "2/3", 0.25], ["Np", "2d", "2/3", "1/3", 0.25], ["O", "12i", 0.0554, 0.3996, 0.6411]], "relaxed_in": "r²SCAN", "before_relaxation": {"source": "a calculated one from the Alexandria database", "space_group": "P-31c", "cell": {"a": 6.281, "c": 10.235}, "sites": [["Ba", "2b", 0, 0, 0], ["Ac", "2c", "1/3", "2/3", 0.25], ["Np", "2d", "2/3", "1/3", 0.25], ["O", "12i", 0.0533, 0.3988, 0.6441]]}}, "notes_on_the_results": {"notes": ["Through its 6 O, Ba shares corners with 6 Ac and 6 Np. Through its 6 O, Ac shares edges with 3 Np, and corners with 6 Ba. Through its 6 O, Np shares edges with 3 Ac, and corners with 6 Ba.", "No moments survive from a start with parallel spins.", "The band gap is direct, at M. The conduction bands are as low at Γ, to within 0.01 eV."]}, "run_times": {"relaxation_and_ground_state": ["The learned potential PET-OMat, first guess at the structure, which DFT may not use (18 atoms): 9 s on 4 vCPUs (Intel Xeon).", "r²SCAN single point, 3 runs (18 atoms): from 21 s (32 k-points) to 60 s (48 k-points, spin-polarised) on 4 vCPUs (Intel Xeon), summing to 1.9 min.", "r²SCAN single point (18 atoms, 48 k-points, spin-polarised): 26 s on 16 vCPUs (AMD EPYC).", "r²SCAN relaxation (18 atoms, 48 k-points, 8 steps): 54 s on 16 vCPUs (Intel Xeon).", "r²SCAN single point with band energies, 2 runs (18 atoms, 48 k-points): 5 s (bands at 50 k-points) and 5 s (bands at 34 k-points) on 16 vCPUs (AMD EPYC).", "r²SCAN single point with band energies (18 atoms, 48 k-points, bands at 12 k-points): 11 s on 4 vCPUs (AMD EPYC).", "r²SCAN+SOC single point with band energies, 2 runs (18 atoms, 32 k-points): 75 s (bands at 10 k-points) and 5.7 min (with a search for the band edges over many further k-points) on 16 vCPUs (Intel Xeon).", "Together these used 2.4 vCPU-hours."]}}